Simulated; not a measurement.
{"formula": "BaLaCrO4", "space_group": "I4mm", "property": "Bader charges", "method": {"name": "r²SCAN+U (U = 1 eV on Cr), with Bader's analysis of the density", "program": "our DFT code", "known_error": "In our tests on over 100 crystals, our DFT code's and VASP's mean charges of an element differed by 0.01 e in the median, and by about 0.3 e at most, in perchlorates, where our DFT code's match a calculation with all the electrons."}, "notes": ["Sites are numbered by element in the order of the structure's list, and are given only where an element's atoms differ by 0.05 e or more.", "A Bader charge is not an oxidation state: in a salt it's usually smaller, and in an alloy it also counts how the atoms share the space.", "Our own script averages the atoms' charges, and gives any maximum of the density on a bond between two like atoms of a non-metal or metalloid to those atoms.", "The remaining notes are on the crystal's structure and ground state.", "In our tests on oxides, the gap in r²SCAN with a U missed measured ones by 0.5 eV on average, and was about as often too wide as too narrow.", "r²SCAN+U can choose the wrong magnetic order, or give one to a crystal that really has none."], "structure": {"cell": {"a": 3.934, "c": 12.773}, "sites": [["Ba", "2a", 0, 0, 0], ["La", "2a", 0, 0, 0.2829], ["Cr", "2a", 0, 0, 0.645], ["O", "2a", 0, 0, 0.4738], ["O", "2a", 0, 0, 0.8008], ["O", "4b", 0, 0.5, 0.1547]], "relaxed_in": "r²SCAN+U (U = 1 eV on Cr)", "starting_structure": "a calculated one from the Alexandria database"}, "values": {"mean_charges_e": {"Ba": 1.52, "La": 2.1, "Cr": 1.83, "O": -1.36}, "charges_of_unlike_sites_e": {"O1": -1.41, "O2": -1.36, "O3": -1.34}, "mean_basin_volumes_Å3": {"Ba": 21.3, "La": 18.7, "Cr": 7.6, "O": 12.8}}, "ground_state": {"method": "r²SCAN+U", "program": "our DFT code", "energy_above_hull_meV_per_atom": 6, "magnetic_order": "antiferromagnetic"}, "run_times": {"this_property": ["Our DFT code, r²SCAN+U single point with Bader charges (14 atoms, 200 k-points, spin-polarised): 19 s on 16 vCPUs (Intel Xeon)."]}}